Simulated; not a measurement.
{"material": "amorphous Ti₀.₆Ba₀.₄O₁.₆ on GaN", "family": "amorphous insulators on GaN and silicon carbide", "design": {"channel": "GaN", "host": "Ti", "guest": "Ba", "share": 0.4, "nitrogen": 0}, "what": "one periodic stack of amorphous Ti₀.₆Ba₀.₄O₁.₆ and GaN(0001), with two interfaces", "formula": "Ba16Ga120Ti24H18N120O73", "method": "Quenched from the melt with the learned potential PET-MAD, and partly relaxed in r²SCAN with the channel's inner planes held. The barriers use this stack's line-up, HSE06 edges for the channel, and dielectric-dependent PBE0 edges for the vibrating glass. The channel is two mirrored halves, whose backs are capped with hydrogen and face each other across a gap.", "check_against_measurements": {"summary": "Barriers for holes were compared with 18 photoemission values from three groups, mostly of simple oxides on GaN. A change of insulator within one group's values was 0.63 eV off, against 1.03 eV for predicting no change, but among the metal oxides alone it was hardly better than predicting no change. Barriers for electrons failed the same check (1.6 eV off, no better than no change), and oxynitrides, the interface's own dipole and the other properties are unchecked.", "properties": {"barrier for holes": {"bar": "missed, with an error in a change of 0.63 eV, where 0.5 was allowed and predicting no change gives 1.03", "least_change_taken_as_resolved": "0.65 eV"}}, "failed": {"barrier for electrons": "an error in a change of 1.63 eV, against a bar of 0.50 and 1.60 for predicting no change"}}, "known_limit": "Against 12 measured cases on GaN and SiC, ten of this method's conduction edges were within about 0.8 eV, as often high as low. MgO's was about 3 eV too low, and that of an oxide of Al and Ti 1.5 eV too high. So a change in the barrier for electrons between insulators was no better than predicting none.", "caveats": ["By our own rule, a cell is partly crystallised if its cations' strongest Bragg peak is over half a perfect crystal's. Glassy ones have 0.15 to 0.4 of it, and some lie between.", "The hybrid's gaps of these glasses can miss those of real films by about 2 eV either way. Silica's is 9.9 eV against a measured 8.9 (Afanas'ev and Stesmans, 2000), and MgO's barriers on GaN are 2.3 eV for holes and 0.1 for electrons, against a measured 1.2 and 2.8 (Supardan and colleagues, 2019)."], "against_photoemission": "This very pair wasn't compared. In the check's TiO₂ on GaN, the insulator's conduction edge over the channel's valence edge is 0.53 eV above one group's measured value, and the barrier for holes is 0.34 eV above one group's measured value. This design may miss by another amount.", "quench_ps": 13.8, "partly_crystallised": false, "strongest_bragg_peak_of_the_cations": 0.152, "barriers_ev": {"electrons": 1.74, "holes": 0.811}, "r2scan_gap_at_one_k_point_ev": 2.116, "largest_force_left_ev_angstrom": 0.043, "structure_from_learned_potential": {"lattice_angstrom": [[9.567, 5.524, 0.0], [-9.567, 5.524, 0.0], [0.0, 0.0, 48.997]], "sites_fractional": [["Ga", 0.0019, 0.5019, 0.5726], ["Ga", 0.1616, 0.8318, 0.5721], ["Ga", 0.0018, 0.0007, 0.5742], ["Ga", 0.1651, 0.3313, 0.5717], ["Ga", 0.3335, 0.6695, 0.5744], ["Ga", 0.3311, 0.1659, 0.5726], ["Ga", 0.5021, 0.5046, 0.5706], ["Ga", 0.666, 0.8364, 0.5713], ["Ga", 0.4996, 0.9999, 0.5702], ["Ga", 0.6676, 0.3363, 0.5703], ["Ga", 0.8311, 0.6679, 0.5708], ["Ga", 0.8382, 0.1706, 0.5719], ["N", 0.168, 0.6677, 0.5599], ["N", 0.331, 0.9998, 0.5597], ["N", 0.1662, 0.1653, 0.5595], ["N", 0.3322, 0.5015, 0.5605], ["N", 0.4978, 0.8324, 0.559], ["N", 0.4988, 0.3337, 0.5592], ["N", 0.6662, 0.6696, 0.5581], ["N", 0.8364, 0.0031, 0.5603], ["N", 0.6696, 0.1695, 0.559], ["N", 0.8349, 0.5021, 0.5595], ["N", 0.9971, 0.8347, 0.5586], ["N", 0.0011, 0.3356, 0.5585], ["Ga", 0.1672, 0.6668, 0.52], ["Ga", 0.3325, 0.9999, 0.5196], ["Ga", 0.1662, 0.1659, 0.5197], ["Ga", 0.3328, 0.5006, 0.5199], ["Ga", 0.4992, 0.8323, 0.5194], ["Ga", 0.4993, 0.3329, 0.5192], ["Ga", 0.6669, 0.6672, 0.5188], ["Ga", 0.8346, 0.0006, 0.5199], ["Ga", 0.6676, 0.167, 0.5191], ["Ga", 0.8343, 0.5006, 0.5194], ["Ga", 0.9999, 0.8342, 0.5194], ["Ga", 0.0, 0.3337, 0.5193], ["N", 0.0, 0.5, 0.5066], ["N", 0.1667, 0.8333, 0.5066], ["N", 0.0, 0.0, 0.5066], ["N", 0.1667, 0.3333, 0.5066], ["N", 0.3333, 0.6667, 0.5066], ["N", 0.3333, 0.1667, 0.5066], ["N", 0.5, 0.5, 0.5066], ["N", 0.6667, 0.8333, 0.5066], ["N", 0.5, 0.0, 0.5066], ["N", 0.6667, 0.3333, 0.5066], ["N", 0.8333, 0.6667, 0.5066], ["N", 0.8333, 0.1667, 0.5066], ["Ga", 0.0, 0.5, 0.4666], ["Ga", 0.1667, 0.8333, 0.4666], ["Ga", 0.0, 0.0, 0.4666], ["Ga", 0.1667, 0.3333, 0.4666], ["Ga", 0.3333, 0.6667, 0.4666], ["Ga", 0.3333, 0.1667, 0.4666], ["Ga", 0.5, 0.5, 0.4666], ["Ga", 0.6667, 0.8333, 0.4666], ["Ga", 0.5, 0.0, 0.4666], ["Ga", 0.6667, 0.3333, 0.4666], ["Ga", 0.8333, 0.6667, 0.4666], ["Ga", 0.8333, 0.1667, 0.4666], ["N", 0.1667, 0.6667, 0.4536], ["N", 0.3333, 1.0, 0.4536], ["N", 0.1667, 0.1667, 0.4536], ["N", 0.3333, 0.5, 0.4536], ["N", 0.5, 0.8333, 0.4536], ["N", 0.5, 0.3333, 0.4536], ["N", 0.6667, 0.6667, 0.4536], ["N", 0.8333, 1.0, 0.4536], ["N", 0.6667, 0.1667, 0.4536], ["N", 0.8333, 0.5, 0.4536], ["N", 0.0, 0.8333, 0.4536], ["N", 1.0, 0.3333, 0.4536], ["Ga", 0.1667, 0.6667, 0.4136], ["Ga", 0.3333, 1.0, 0.4136], ["Ga", 0.1667, 0.1667, 0.4136], ["Ga", 0.3333, 0.5, 0.4136], ["Ga", 0.5, 0.8333, 0.4136], ["Ga", 0.5, 0.3333, 0.4136], ["Ga", 0.6667, 0.6667, 0.4136], ["Ga", 0.8333, 1.0, 0.4136], ["Ga", 0.6667, 0.1667, 0.4136], ["Ga", 0.8333, 0.5, 0.4136], ["Ga", 0.0, 0.8333, 0.4136], ["Ga", 1.0, 0.3333, 0.4136], ["N", 0.0, 0.5, 0.4006], ["N", 0.1667, 0.8333, 0.4006], ["N", 0.0, 0.0, 0.4006], ["N", 0.1667, 0.3333, 0.4006], ["N", 0.3333, 0.6667, 0.4006], ["N", 0.3333, 0.1667, 0.4006], ["N", 0.5, 0.5, 0.4006], ["N", 0.6667, 0.8333, 0.4006], ["N", 0.5, 0.0, 0.4006], ["N", 0.6667, 0.3333, 0.4006], ["N", 0.8333, 0.6667, 0.4006], ["N", 0.8333, 0.1667, 0.4006], ["Ga", 0.0, 0.5, 0.3606], ["Ga", 0.1667, 0.8333, 0.3606], ["Ga", 0.0, 0.0, 0.3606], ["Ga", 0.1667, 0.3333, 0.3606], ["Ga", 0.3333, 0.6667, 0.3606], ["Ga", 0.3333, 0.1667, 0.3606], ["Ga", 0.5, 0.5, 0.3606], ["Ga", 0.6667, 0.8333, 0.3606], ["Ga", 0.5, 0.0, 0.3606], ["Ga", 0.6667, 0.3333, 0.3606], ["Ga", 0.8333, 0.6667, 0.3606], ["Ga", 0.8333, 0.1667, 0.3606], ["N", 0.1667, 0.6667, 0.3476], ["N", 0.3333, 1.0, 0.3476], ["N", 0.1667, 0.1667, 0.3476], ["N", 0.3333, 0.5, 0.3476], ["N", 0.5, 0.8333, 0.3476], ["N", 0.5, 0.3333, 0.3476], ["N", 0.6667, 0.6667, 0.3476], ["N", 0.8333, 1.0, 0.3476], ["N", 0.6667, 0.1667, 0.3476], ["N", 0.8333, 0.5, 0.3476], ["N", 0.0, 0.8333, 0.3476], ["N", 1.0, 0.3333, 0.3476], ["H", 0.3333, 1.0, 0.3267], ["H", 0.1667, 0.1667, 0.3267], ["H", 0.3333, 0.5, 0.3267], ["H", 0.5, 0.8333, 0.3267], ["H", 0.6667, 0.6667, 0.3267], ["H", 0.6667, 0.1667, 0.3267], ["H", 0.8333, 0.5, 0.3267], ["H", 0.0, 0.8333, 0.3267], ["H", 1.0, 0.3333, 0.3267], ["Ga", 0.003, 0.5003, 0.0008], ["Ga", 0.1644, 0.8281, 0.9987], ["Ga", 0.994, 0.9969, 0.0001], ["Ga", 0.1643, 0.3306, 0.001], ["Ga", 0.3545, 0.6783, 0.9998], ["Ga", 0.3294, 0.1645, 1.0], ["Ga", 0.4975, 0.4978, 0.0014], ["Ga", 0.6416, 0.8189, 0.9998], ["Ga", 0.493, 0.0031, 0.0012], ["Ga", 0.6691, 0.336, 0.9998], ["Ga", 0.8321, 0.6692, 0.9999], ["Ga", 0.8312, 0.166, 0.9981], ["N", 0.1759, 0.6671, 0.0117], ["N", 0.3242, 0.998, 0.0136], ["N", 0.1623, 0.1627, 0.0137], ["N", 0.3321, 0.5002, 0.013], ["N", 0.4993, 0.8459, 0.0164], ["N", 0.4985, 0.3294, 0.0129], ["N", 0.6644, 0.6658, 0.0134], ["N", 0.8211, 0.9918, 0.0106], ["N", 0.6657, 0.169, 0.0123], ["N", 0.8346, 0.5035, 0.0131], ["N", 0.9989, 0.8315, 0.0125], ["N", 0.9972, 0.3298, 0.0132], ["Ga", 0.1689, 0.6675, 0.0523], ["Ga", 0.3319, 0.9995, 0.053], ["Ga", 0.1665, 0.1659, 0.0531], ["Ga", 0.3329, 0.5003, 0.053], ["Ga", 0.5, 0.8349, 0.0546], ["Ga", 0.4998, 0.3322, 0.0529], ["Ga", 0.667, 0.6671, 0.0531], ["Ga", 0.8311, 0.9989, 0.0519], ["Ga", 0.6667, 0.1668, 0.0525], ["Ga", 0.8333, 0.5006, 0.0529], ["Ga", 0.0004, 0.8332, 0.0526], ["Ga", 0.9994, 0.3324, 0.0529], ["N", 0.0, 0.5, 0.0661], ["N", 0.1667, 0.8333, 0.0661], ["N", 0.0, 0.0, 0.0661], ["N", 0.1667, 0.3333, 0.0661], ["N", 0.3333, 0.6667, 0.0661], ["N", 0.3333, 0.1667, 0.0661], ["N", 0.5, 0.5, 0.0661], ["N", 0.6667, 0.8333, 0.0661], ["N", 0.5, 0.0, 0.0661], ["N", 0.6667, 0.3333, 0.0661], ["N", 0.8333, 0.6667, 0.0661], ["N", 0.8333, 0.1667, 0.0661], ["Ga", 0.0, 0.5, 0.106], ["Ga", 0.1667, 0.8333, 0.106], ["Ga", 0.0, 0.0, 0.106], ["Ga", 0.1667, 0.3333, 0.106], ["Ga", 0.3333, 0.6667, 0.106], ["Ga", 0.3333, 0.1667, 0.106], ["Ga", 0.5, 0.5, 0.106], ["Ga", 0.6667, 0.8333, 0.106], ["Ga", 0.5, 0.0, 0.106], ["Ga", 0.6667, 0.3333, 0.106], ["Ga", 0.8333, 0.6667, 0.106], ["Ga", 0.8333, 0.1667, 0.106], ["N", 0.1667, 0.6667, 0.1191], ["N", 0.3333, 1.0, 0.1191], ["N", 0.1667, 0.1667, 0.1191], ["N", 0.3333, 0.5, 0.1191], ["N", 0.5, 0.8333, 0.1191], ["N", 0.5, 0.3333, 0.1191], ["N", 0.6667, 0.6667, 0.1191], ["N", 0.8333, 1.0, 0.1191], ["N", 0.6667, 0.1667, 0.1191], ["N", 0.8333, 0.5, 0.1191], ["N", 0.0, 0.8333, 0.1191], ["N", 1.0, 0.3333, 0.1191], ["Ga", 0.1667, 0.6667, 0.159], ["Ga", 0.3333, 1.0, 0.159], ["Ga", 0.1667, 0.1667, 0.159], ["Ga", 0.3333, 0.5, 0.159], ["Ga", 0.5, 0.8333, 0.159], ["Ga", 0.5, 0.3333, 0.159], ["Ga", 0.6667, 0.6667, 0.159], ["Ga", 0.8333, 1.0, 0.159], ["Ga", 0.6667, 0.1667, 0.159], ["Ga", 0.8333, 0.5, 0.159], ["Ga", 0.0, 0.8333, 0.159], ["Ga", 1.0, 0.3333, 0.159], ["N", 0.0, 0.5, 0.1721], ["N", 0.1667, 0.8333, 0.1721], ["N", 0.0, 0.0, 0.1721], ["N", 0.1667, 0.3333, 0.1721], ["N", 0.3333, 0.6667, 0.1721], ["N", 0.3333, 0.1667, 0.1721], ["N", 0.5, 0.5, 0.1721], ["N", 0.6667, 0.8333, 0.1721], ["N", 0.5, 0.0, 0.1721], ["N", 0.6667, 0.3333, 0.1721], ["N", 0.8333, 0.6667, 0.1721], ["N", 0.8333, 0.1667, 0.1721], ["Ga", 0.0, 0.5, 0.212], ["Ga", 0.1667, 0.8333, 0.212], ["Ga", 0.0, 0.0, 0.212], ["Ga", 0.1667, 0.3333, 0.212], ["Ga", 0.3333, 0.6667, 0.212], ["Ga", 0.3333, 0.1667, 0.212], ["Ga", 0.5, 0.5, 0.212], ["Ga", 0.6667, 0.8333, 0.212], ["Ga", 0.5, 0.0, 0.212], ["Ga", 0.6667, 0.3333, 0.212], ["Ga", 0.8333, 0.6667, 0.212], ["Ga", 0.8333, 0.1667, 0.212], ["N", 0.1667, 0.6667, 0.2251], ["N", 0.3333, 1.0, 0.2251], ["N", 0.1667, 0.1667, 0.2251], ["N", 0.3333, 0.5, 0.2251], ["N", 0.5, 0.8333, 0.2251], ["N", 0.5, 0.3333, 0.2251], ["N", 0.6667, 0.6667, 0.2251], ["N", 0.8333, 1.0, 0.2251], ["N", 0.6667, 0.1667, 0.2251], ["N", 0.8333, 0.5, 0.2251], ["N", 0.0, 0.8333, 0.2251], ["N", 1.0, 0.3333, 0.2251], ["H", 0.3333, 1.0, 0.2459], ["H", 0.1667, 0.1667, 0.2459], ["H", 0.3333, 0.5, 0.2459], ["H", 0.5, 0.8333, 0.2459], ["H", 0.6667, 0.6667, 0.2459], ["H", 0.6667, 0.1667, 0.2459], ["H", 0.8333, 0.5, 0.2459], ["H", 0.0, 0.8333, 0.2459], ["H", 1.0, 0.3333, 0.2459], ["O", 0.2568, 0.8703, 0.8128], ["Ti", 0.8552, 0.6001, 0.8364], ["Ti", 0.1635, 0.1562, 0.9446], ["O", 0.3434, 0.1886, 0.6107], ["Ti", 0.6637, 0.5079, 0.9469], ["O", 0.6962, 0.2075, 0.915], ["O", 0.6949, 0.3656, 0.9608], ["Ba", 0.1922, 0.4429, 0.7528], ["O", 0.129, 0.2997, 0.6086], ["O", 0.3276, 0.9305, 0.7034], ["O", 0.9901, 0.7107, 0.9149], ["O", 0.9319, 0.3329, 0.72], ["Ba", 0.5168, 0.9887, 0.7917], ["Ti", 0.9776, 0.8208, 0.6267], ["Ti", 0.273, 0.0351, 0.822], ["O", 0.8815, 0.0113, 0.7157], ["O", 0.669, 0.0521, 0.7228], ["Ti", 0.9954, 0.7025, 0.6901], ["O", 0.1085, 0.6985, 0.7188], ["O", 0.3409, 0.6804, 0.6122], ["O", 0.4342, 0.1649, 0.8079], ["O", 0.8248, 0.1797, 0.9606], ["Ti", 0.5564, 0.7434, 0.7429], ["Ti", 0.0601, 0.6094, 0.9328], ["O", 0.289, 0.3029, 0.7751], ["O", 0.9854, 0.5472, 0.8389], ["O", 0.7717, 0.1902, 0.7704], ["Ba", 0.5639, 0.4206, 0.791], ["O", 0.2096, 0.0199, 0.7541], ["O", 0.2888, 0.1772, 0.7023], ["O", 0.3542, 0.7559, 0.6711], ["Ba", 0.0513, 0.0466, 0.8758], ["O", 0.6529, 0.7509, 0.7128], ["O", 0.609, 0.4931, 0.9133], ["O", 0.0465, 0.8986, 0.7053], ["Ti", 0.6702, 0.7015, 0.6292], ["O", 0.8848, 0.8129, 0.7538], ["O", 0.1784, 0.3099, 0.9643], ["O", 0.8254, 0.6298, 0.8013], ["O", 0.5198, 0.018, 0.6073], ["Ba", 0.8975, 0.2992, 0.8209], ["O", 0.6509, 0.3233, 0.6096], ["O", 0.1427, 0.9879, 0.9237], ["O", 0.1886, 0.462, 0.6517], ["O", 0.6773, 0.4766, 0.8475], ["O", 0.7005, 0.3963, 0.746], ["Ba", 0.6174, 0.9558, 0.931], ["Ba", 0.8359, 0.8766, 0.8044], ["O", 0.8176, 0.8094, 0.6503], ["Ba", 0.1673, 0.1856, 0.6577], ["O", 0.4541, 0.9912, 0.9645], ["Ba", 0.5447, 0.2302, 0.8764], ["Ti", 0.6674, 0.1695, 0.6224], ["O", 0.2736, 0.0449, 0.8586], ["O", 0.5114, 0.4817, 0.9642], ["O", 0.6198, 0.136, 0.6557], ["Ti", 0.7974, 0.0645, 0.7442], ["Ti", 0.9658, 0.8415, 0.9356], ["O", 0.4982, 0.5753, 0.7552], ["Ba", 0.0562, 0.7316, 0.7749], ["Ba", 0.334, 0.9501, 0.6461], ["O", 0.9949, 0.4951, 0.964], ["Ti", 0.35, 0.6277, 0.6463], ["O", 0.1287, 0.8211, 0.6085], ["Ba", 0.3331, 0.5047, 0.9312], ["Ba", 0.568, 0.4539, 0.7079], ["O", 0.3793, 0.9767, 0.9117], ["Ti", 0.229, 0.0132, 0.7173], ["Ti", 0.8339, 0.3524, 0.7503], ["O", 0.609, 0.8592, 0.8236], ["O", 0.4695, 0.3429, 0.6577], ["Ti", 0.4988, 0.3437, 0.6236], ["O", 0.9163, 0.7719, 0.8525], ["O", 0.5306, 0.5108, 0.6084], ["O", 0.6811, 0.8963, 0.7638], ["O", 0.2232, 0.6549, 0.9184], ["O", 0.9982, 0.9999, 0.9623], ["O", 0.0632, 0.812, 0.6587], ["Ti", 0.3084, 0.9779, 0.9429], ["O", 0.194, 0.2445, 0.9132], ["O", 0.9784, 0.4668, 0.7716], ["Ti", 0.0244, 0.3523, 0.6277], ["O", 0.317, 0.1474, 0.9611], ["O", 0.6593, 0.8259, 0.6085], ["O", 0.8191, 0.6787, 0.9609], ["O", 0.827, 0.6566, 0.7016], ["Ti", 0.8613, 0.8345, 0.7202], ["Ti", 0.6776, 0.9833, 0.851], ["O", 0.8196, 0.6756, 0.6087], ["O", 0.8387, 0.1898, 0.6107], ["O", 0.4961, 0.7271, 0.9711], ["O", 0.0015, 0.4791, 0.6098], ["O", 0.0014, 0.1452, 0.7649], ["O", 0.8571, 0.8685, 0.914], ["O", 0.8673, 0.0656, 0.8455], ["O", 0.9449, 0.4423, 0.9148], ["O", 0.3885, 0.7485, 0.7377], ["O", 0.2035, 0.5309, 0.7037], ["Ba", 0.7032, 0.9703, 0.6768], ["O", 0.1534, 0.8117, 0.9603], ["Ti", 0.0286, 0.418, 0.6881], ["Ti", 0.1526, 0.1306, 0.7743], ["Ti", 0.2854, 0.7402, 0.708], ["O", 0.6117, 0.8817, 0.8821], ["O", 0.9702, 0.5312, 0.6757], ["O", 0.6469, 0.1254, 0.8406], ["Ti", 0.8177, 0.3156, 0.9393], ["Ba", 0.1826, 0.7745, 0.8716], ["O", 0.1171, 0.0462, 0.8084], ["Ba", 0.6851, 0.6909, 0.8786], ["O", 0.0146, 0.9882, 0.6121], ["O", 0.5194, 0.6437, 0.6536], ["O", 0.9587, 0.2632, 0.663]]}, "structure_after_r2scan": {"lattice_angstrom": [[9.567, 5.524, 0.0], [-9.567, 5.524, 0.0], [0.0, 0.0, 48.997]], "sites_fractional": [["Ga", 0.0041, 0.5016, 0.5733], ["Ga", 0.1639, 0.8318, 0.5724], ["Ga", 0.004, 0.0004, 0.5748], ["Ga", 0.1666, 0.3311, 0.5718], ["Ga", 0.3356, 0.6695, 0.5746], ["Ga", 0.333, 0.1662, 0.5731], ["Ga", 0.5041, 0.5047, 0.5709], ["Ga", 0.6683, 0.8365, 0.5719], ["Ga", 0.5014, 0.9998, 0.5706], ["Ga", 0.67, 0.3359, 0.5705], ["Ga", 0.8333, 0.6678, 0.5711], ["Ga", 0.8407, 0.1706, 0.5723], ["N", 0.1697, 0.6674, 0.56], ["N", 0.3332, 0.0005, 0.5599], ["N", 0.168, 0.165, 0.5597], ["N", 0.3342, 0.5013, 0.5605], ["N", 0.5003, 0.8328, 0.5592], ["N", 0.5009, 0.3338, 0.5594], ["N", 0.6685, 0.67, 0.5583], ["N", 0.8386, 0.0031, 0.5604], ["N", 0.6717, 0.1692, 0.5591], ["N", 0.8372, 0.5021, 0.5597], ["N", 0.9992, 0.8347, 0.5588], ["N", 0.0029, 0.3358, 0.5587], ["Ga", 0.1673, 0.6667, 0.5201], ["Ga", 0.3327, 0.0001, 0.5198], ["Ga", 0.1663, 0.1658, 0.5199], ["Ga", 0.333, 0.5006, 0.5201], ["Ga", 0.4995, 0.8324, 0.5196], ["Ga", 0.4995, 0.3329, 0.5194], ["Ga", 0.6672, 0.6674, 0.519], ["Ga", 0.8349, 0.0006, 0.5202], ["Ga", 0.6679, 0.167, 0.5193], ["Ga", 0.8347, 0.5008, 0.5196], ["Ga", 0.0, 0.8343, 0.5196], ["Ga", 0.0002, 0.3338, 0.5194], ["N", 0.0, 0.5, 0.5066], ["N", 0.1667, 0.8333, 0.5066], ["N", 0.0, 0.0, 0.5066], ["N", 0.1667, 0.3333, 0.5066], ["N", 0.3333, 0.6667, 0.5066], ["N", 0.3333, 0.1667, 0.5066], ["N", 0.5, 0.5, 0.5066], ["N", 0.6667, 0.8333, 0.5066], ["N", 0.5, 0.0, 0.5066], ["N", 0.6667, 0.3333, 0.5066], ["N", 0.8333, 0.6667, 0.5066], ["N", 0.8333, 0.1667, 0.5066], ["Ga", 0.0, 0.5, 0.4666], ["Ga", 0.1667, 0.8333, 0.4666], ["Ga", 0.0, 0.0, 0.4666], ["Ga", 0.1667, 0.3333, 0.4666], ["Ga", 0.3333, 0.6667, 0.4666], ["Ga", 0.3333, 0.1667, 0.4666], ["Ga", 0.5, 0.5, 0.4666], ["Ga", 0.6667, 0.8333, 0.4666], ["Ga", 0.5, 0.0, 0.4666], ["Ga", 0.6667, 0.3333, 0.4666], ["Ga", 0.8333, 0.6667, 0.4666], ["Ga", 0.8333, 0.1667, 0.4666], ["N", 0.1667, 0.6667, 0.4536], ["N", 0.3333, 1.0, 0.4536], ["N", 0.1667, 0.1667, 0.4536], ["N", 0.3333, 0.5, 0.4536], ["N", 0.5, 0.8333, 0.4536], ["N", 0.5, 0.3333, 0.4536], ["N", 0.6667, 0.6667, 0.4536], ["N", 0.8333, 1.0, 0.4536], ["N", 0.6667, 0.1667, 0.4536], ["N", 0.8333, 0.5, 0.4536], ["N", 0.0, 0.8333, 0.4536], ["N", 1.0, 0.3333, 0.4536], ["Ga", 0.1667, 0.6667, 0.4136], ["Ga", 0.3333, 1.0, 0.4136], ["Ga", 0.1667, 0.1667, 0.4136], ["Ga", 0.3333, 0.5, 0.4136], ["Ga", 0.5, 0.8333, 0.4136], ["Ga", 0.5, 0.3333, 0.4136], ["Ga", 0.6667, 0.6667, 0.4136], ["Ga", 0.8333, 1.0, 0.4136], ["Ga", 0.6667, 0.1667, 0.4136], ["Ga", 0.8333, 0.5, 0.4136], ["Ga", 0.0, 0.8333, 0.4136], ["Ga", 1.0, 0.3333, 0.4136], ["N", 0.0, 0.5, 0.4006], ["N", 0.1667, 0.8333, 0.4006], ["N", 0.0, 0.0, 0.4006], ["N", 0.1667, 0.3333, 0.4006], ["N", 0.3333, 0.6667, 0.4006], ["N", 0.3333, 0.1667, 0.4006], ["N", 0.5, 0.5, 0.4006], ["N", 0.6667, 0.8333, 0.4006], ["N", 0.5, 0.0, 0.4006], ["N", 0.6667, 0.3333, 0.4006], ["N", 0.8333, 0.6667, 0.4006], ["N", 0.8333, 0.1667, 0.4006], ["Ga", 0.0, 0.5, 0.3606], ["Ga", 0.1667, 0.8333, 0.3606], ["Ga", 0.0, 0.0, 0.3606], ["Ga", 0.1667, 0.3333, 0.3606], ["Ga", 0.3333, 0.6667, 0.3606], ["Ga", 0.3333, 0.1667, 0.3606], ["Ga", 0.5, 0.5, 0.3606], ["Ga", 0.6667, 0.8333, 0.3606], ["Ga", 0.5, 0.0, 0.3606], ["Ga", 0.6667, 0.3333, 0.3606], ["Ga", 0.8333, 0.6667, 0.3606], ["Ga", 0.8333, 0.1667, 0.3606], ["N", 0.1667, 0.6667, 0.3476], ["N", 0.3333, 1.0, 0.3476], ["N", 0.1667, 0.1667, 0.3476], ["N", 0.3333, 0.5, 0.3476], ["N", 0.5, 0.8333, 0.3476], ["N", 0.5, 0.3333, 0.3476], ["N", 0.6667, 0.6667, 0.3476], ["N", 0.8333, 1.0, 0.3476], ["N", 0.6667, 0.1667, 0.3476], ["N", 0.8333, 0.5, 0.3476], ["N", 0.0, 0.8333, 0.3476], ["N", 1.0, 0.3333, 0.3476], ["H", 0.3333, 1.0, 0.3267], ["H", 0.1667, 0.1667, 0.3267], ["H", 0.3333, 0.5, 0.3267], ["H", 0.5, 0.8333, 0.3267], ["H", 0.6667, 0.6667, 0.3267], ["H", 0.6667, 0.1667, 0.3267], ["H", 0.8333, 0.5, 0.3267], ["H", 0.0, 0.8333, 0.3267], ["H", 1.0, 0.3333, 0.3267], ["Ga", 0.0026, 0.4993, 0.0002], ["Ga", 0.1654, 0.8286, 0.9992], ["Ga", 0.9951, 0.9963, 0.0001], ["Ga", 0.1645, 0.3293, 0.0007], ["Ga", 0.3541, 0.6775, 0.9997], ["Ga", 0.3299, 0.1636, 0.0], ["Ga", 0.4982, 0.4974, 0.0015], ["Ga", 0.642, 0.818, 0.9998], ["Ga", 0.4937, 0.0025, 0.0013], ["Ga", 0.6689, 0.3351, 0.0001], ["Ga", 0.8327, 0.6688, 0.0001], ["Ga", 0.8304, 0.164, 0.9983], ["N", 0.1749, 0.6657, 0.0117], ["N", 0.3254, 0.9979, 0.0139], ["N", 0.1631, 0.1622, 0.0137], ["N", 0.3323, 0.4994, 0.0129], ["N", 0.4995, 0.8447, 0.0165], ["N", 0.4989, 0.3289, 0.013], ["N", 0.6649, 0.6653, 0.0135], ["N", 0.8222, 0.991, 0.0108], ["N", 0.6662, 0.1686, 0.0125], ["N", 0.8351, 0.5028, 0.013], ["N", 0.9994, 0.8311, 0.0128], ["N", 0.9972, 0.3289, 0.0129], ["Ga", 0.1687, 0.6671, 0.0521], ["Ga", 0.332, 0.9996, 0.0531], ["Ga", 0.1665, 0.1658, 0.0531], ["Ga", 0.3328, 0.5001, 0.0529], ["Ga", 0.5, 0.8348, 0.0545], ["Ga", 0.4998, 0.332, 0.0529], ["Ga", 0.6671, 0.6671, 0.0531], ["Ga", 0.8311, 0.9987, 0.0518], ["Ga", 0.6667, 0.1667, 0.0525], ["Ga", 0.8335, 0.5006, 0.0528], ["Ga", 0.0004, 0.8332, 0.0527], ["Ga", 0.9994, 0.3324, 0.0527], ["N", 0.0, 0.5, 0.0661], ["N", 0.1667, 0.8333, 0.0661], ["N", 0.0, 0.0, 0.0661], ["N", 0.1667, 0.3333, 0.0661], ["N", 0.3333, 0.6667, 0.0661], ["N", 0.3333, 0.1667, 0.0661], ["N", 0.5, 0.5, 0.0661], ["N", 0.6667, 0.8333, 0.0661], ["N", 0.5, 0.0, 0.0661], ["N", 0.6667, 0.3333, 0.0661], ["N", 0.8333, 0.6667, 0.0661], ["N", 0.8333, 0.1667, 0.0661], ["Ga", 0.0, 0.5, 0.106], ["Ga", 0.1667, 0.8333, 0.106], ["Ga", 0.0, 0.0, 0.106], ["Ga", 0.1667, 0.3333, 0.106], ["Ga", 0.3333, 0.6667, 0.106], ["Ga", 0.3333, 0.1667, 0.106], ["Ga", 0.5, 0.5, 0.106], ["Ga", 0.6667, 0.8333, 0.106], ["Ga", 0.5, 0.0, 0.106], ["Ga", 0.6667, 0.3333, 0.106], ["Ga", 0.8333, 0.6667, 0.106], ["Ga", 0.8333, 0.1667, 0.106], ["N", 0.1667, 0.6667, 0.1191], ["N", 0.3333, 1.0, 0.1191], ["N", 0.1667, 0.1667, 0.1191], ["N", 0.3333, 0.5, 0.1191], ["N", 0.5, 0.8333, 0.1191], ["N", 0.5, 0.3333, 0.1191], ["N", 0.6667, 0.6667, 0.1191], ["N", 0.8333, 1.0, 0.1191], ["N", 0.6667, 0.1667, 0.1191], ["N", 0.8333, 0.5, 0.1191], ["N", 0.0, 0.8333, 0.1191], ["N", 1.0, 0.3333, 0.1191], ["Ga", 0.1667, 0.6667, 0.159], ["Ga", 0.3333, 1.0, 0.159], ["Ga", 0.1667, 0.1667, 0.159], ["Ga", 0.3333, 0.5, 0.159], ["Ga", 0.5, 0.8333, 0.159], ["Ga", 0.5, 0.3333, 0.159], ["Ga", 0.6667, 0.6667, 0.159], ["Ga", 0.8333, 1.0, 0.159], ["Ga", 0.6667, 0.1667, 0.159], ["Ga", 0.8333, 0.5, 0.159], ["Ga", 0.0, 0.8333, 0.159], ["Ga", 1.0, 0.3333, 0.159], ["N", 0.0, 0.5, 0.1721], ["N", 0.1667, 0.8333, 0.1721], ["N", 0.0, 0.0, 0.1721], ["N", 0.1667, 0.3333, 0.1721], ["N", 0.3333, 0.6667, 0.1721], ["N", 0.3333, 0.1667, 0.1721], ["N", 0.5, 0.5, 0.1721], ["N", 0.6667, 0.8333, 0.1721], ["N", 0.5, 0.0, 0.1721], ["N", 0.6667, 0.3333, 0.1721], ["N", 0.8333, 0.6667, 0.1721], ["N", 0.8333, 0.1667, 0.1721], ["Ga", 0.0, 0.5, 0.212], ["Ga", 0.1667, 0.8333, 0.212], ["Ga", 0.0, 0.0, 0.212], ["Ga", 0.1667, 0.3333, 0.212], ["Ga", 0.3333, 0.6667, 0.212], ["Ga", 0.3333, 0.1667, 0.212], ["Ga", 0.5, 0.5, 0.212], ["Ga", 0.6667, 0.8333, 0.212], ["Ga", 0.5, 0.0, 0.212], ["Ga", 0.6667, 0.3333, 0.212], ["Ga", 0.8333, 0.6667, 0.212], ["Ga", 0.8333, 0.1667, 0.212], ["N", 0.1667, 0.6667, 0.2251], ["N", 0.3333, 1.0, 0.2251], ["N", 0.1667, 0.1667, 0.2251], ["N", 0.3333, 0.5, 0.2251], ["N", 0.5, 0.8333, 0.2251], ["N", 0.5, 0.3333, 0.2251], ["N", 0.6667, 0.6667, 0.2251], ["N", 0.8333, 1.0, 0.2251], ["N", 0.6667, 0.1667, 0.2251], ["N", 0.8333, 0.5, 0.2251], ["N", 0.0, 0.8333, 0.2251], ["N", 1.0, 0.3333, 0.2251], ["H", 0.3333, 1.0, 0.2459], ["H", 0.1667, 0.1667, 0.2459], ["H", 0.3333, 0.5, 0.2459], ["H", 0.5, 0.8333, 0.2459], ["H", 0.6667, 0.6667, 0.2459], ["H", 0.6667, 0.1667, 0.2459], ["H", 0.8333, 0.5, 0.2459], ["H", 0.0, 0.8333, 0.2459], ["H", 1.0, 0.3333, 0.2459], ["O", 0.2742, 0.8747, 0.813], ["Ti", 0.8703, 0.6037, 0.837], ["Ti", 0.166, 0.1527, 0.9446], ["O", 0.3481, 0.1896, 0.6113], ["Ti", 0.6665, 0.507, 0.947], ["O", 0.6774, 0.1909, 0.9162], ["O", 0.6928, 0.3617, 0.9612], ["Ba", 0.2099, 0.4496, 0.754], ["O", 0.134, 0.3011, 0.6087], ["O", 0.3409, 0.9282, 0.7037], ["O", 0.9914, 0.7019, 0.9156], ["O", 0.9574, 0.339, 0.7212], ["Ba", 0.5344, 0.9958, 0.7908], ["Ti", 0.9834, 0.8195, 0.6273], ["Ti", 0.2886, 0.0384, 0.8223], ["O", 0.9004, 0.0108, 0.7154], ["O", 0.6987, 0.0697, 0.7225], ["Ti", 0.0112, 0.7003, 0.6907], ["O", 0.1243, 0.6941, 0.7197], ["O", 0.3465, 0.6805, 0.6121], ["O", 0.4526, 0.1705, 0.8096], ["O", 0.8163, 0.1682, 0.9609], ["Ti", 0.5745, 0.7452, 0.7426], ["Ti", 0.0494, 0.5852, 0.9305], ["O", 0.307, 0.3103, 0.7768], ["O", 0.0006, 0.5515, 0.8401], ["O", 0.7953, 0.1927, 0.7714], ["Ba", 0.582, 0.426, 0.7918], ["O", 0.235, 0.0288, 0.7542], ["O", 0.3003, 0.1737, 0.7008], ["O", 0.3616, 0.7553, 0.6706], ["Ba", 0.0594, 0.0444, 0.8761], ["O", 0.6679, 0.75, 0.7122], ["O", 0.6098, 0.4936, 0.9135], ["O", 0.0632, 0.893, 0.7066], ["Ti", 0.6772, 0.7022, 0.6294], ["O", 0.8963, 0.8109, 0.7536], ["O", 0.1798, 0.3062, 0.9642], ["O", 0.8435, 0.6355, 0.8019], ["O", 0.5222, 0.0184, 0.6077], ["Ba", 0.9149, 0.3029, 0.8219], ["O", 0.6576, 0.3239, 0.6096], ["O", 0.1464, 0.9847, 0.9237], ["O", 0.1971, 0.461, 0.6519], ["O", 0.6908, 0.4792, 0.8474], ["O", 0.7162, 0.3941, 0.7475], ["Ba", 0.606, 0.9397, 0.9304], ["Ba", 0.8517, 0.8808, 0.8042], ["O", 0.8237, 0.8065, 0.6509], ["Ba", 0.1785, 0.1872, 0.6569], ["O", 0.4556, 0.989, 0.9648], ["Ba", 0.5546, 0.2316, 0.8743], ["Ti", 0.6724, 0.1687, 0.6225], ["O", 0.2861, 0.0481, 0.8589], ["O", 0.5156, 0.4818, 0.9646], ["O", 0.6288, 0.1369, 0.6559], ["Ti", 0.8208, 0.0692, 0.7441], ["Ti", 0.971, 0.8365, 0.9358], ["O", 0.5192, 0.5787, 0.7556], ["Ba", 0.0717, 0.7344, 0.7752], ["Ba", 0.3414, 0.9503, 0.6469], ["O", 0.9928, 0.4881, 0.9634], ["Ti", 0.358, 0.6281, 0.6462], ["O", 0.1344, 0.822, 0.6088], ["Ba", 0.3393, 0.4983, 0.9305], ["Ba", 0.5826, 0.4522, 0.709], ["O", 0.3718, 0.9524, 0.9125], ["Ti", 0.2457, 0.014, 0.7172], ["Ti", 0.8526, 0.3535, 0.7511], ["O", 0.6222, 0.8619, 0.8222], ["O", 0.4846, 0.3468, 0.6577], ["Ti", 0.5068, 0.3453, 0.6235], ["O", 0.9292, 0.7734, 0.8534], ["O", 0.5347, 0.5113, 0.6085], ["O", 0.6987, 0.9011, 0.7629], ["O", 0.2134, 0.6297, 0.9165], ["O", 0.0023, 0.996, 0.9625], ["O", 0.0703, 0.8108, 0.6589], ["Ti", 0.3077, 0.9717, 0.9433], ["O", 0.1973, 0.2417, 0.9131], ["O", 0.994, 0.4695, 0.7729], ["Ti", 0.0311, 0.3537, 0.6284], ["O", 0.3187, 0.1456, 0.9615], ["O", 0.6673, 0.8291, 0.6091], ["O", 0.8206, 0.6762, 0.9614], ["O", 0.8424, 0.6516, 0.7021], ["Ti", 0.8758, 0.8326, 0.7199], ["Ti", 0.6886, 0.9823, 0.8502], ["O", 0.8245, 0.6744, 0.6089], ["O", 0.8438, 0.1899, 0.6108], ["O", 0.496, 0.7249, 0.9712], ["O", 0.0054, 0.4793, 0.6104], ["O", 0.0226, 0.1485, 0.7641], ["O", 0.8624, 0.8632, 0.9141], ["O", 0.8785, 0.0633, 0.8455], ["O", 0.9264, 0.4214, 0.9136], ["O", 0.4058, 0.7496, 0.738], ["O", 0.2254, 0.5308, 0.7039], ["Ba", 0.7233, 0.9779, 0.6771], ["O", 0.1554, 0.8143, 0.9613], ["Ti", 0.0483, 0.4184, 0.6887], ["Ti", 0.1735, 0.1366, 0.7742], ["Ti", 0.2998, 0.7374, 0.7082], ["O", 0.6169, 0.8787, 0.881], ["O", 0.9901, 0.5315, 0.676], ["O", 0.6626, 0.1277, 0.8405], ["Ti", 0.8028, 0.2989, 0.9395], ["Ba", 0.1952, 0.7777, 0.8722], ["O", 0.1331, 0.0486, 0.8079], ["Ba", 0.6935, 0.6903, 0.8784], ["O", 0.0181, 0.9871, 0.6125], ["O", 0.5271, 0.6438, 0.6536], ["O", 0.9689, 0.2615, 0.6635]]}, "definitions": "The barrier for holes is the channel's valence edge less the insulator's, and that for electrons is the insulator's conduction edge less the channel's. By our own rule, the glass's valence edge passes over one filled level for every 20 anions, which in oxides usually puts it 0.2 to 0.7 eV under the highest, and with nitrogen can put it further. Its conduction edge passes over up to as many empty levels that are spread over fewer than ten atoms.", "run_times": ["r²SCAN and HSE06 on the channel's crystal (4 atoms): 11 s on 16 vCPUs (Intel Xeon).", "melt, quench and vibrations of the glass with PET-MAD, 6 runs (99 atoms): 2,505 to 2,643 s each on 4 vCPUs (AMD EPYC).", "r²SCAN relaxation of the glass in the DFT code, 6 runs (99 atoms): 275 to 1,051 s each on 16 vCPUs (Intel Xeon).", "levels of the glass in the DFT code, once with HSE06 and twice with dielectric-dependent PBE0, 6 runs (99 atoms): 404 to 877 s each on 16 vCPUs (Intel Xeon).", "melt and quench of the insulator on the channel with PET-MAD, 10 runs (281 atoms): 1,150 to 4,694 s each on 16 vCPUs (AMD EPYC).", "r²SCAN relaxation of the stack in the DFT code, 10 runs (371 atoms): 563 to 2,045 s each on 16 vCPUs (Intel Xeon)."]}